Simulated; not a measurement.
{"formula": "TiAsTe", "space_group": "Immm", "property": "electron–phonon coupling and superconductivity", "method": {"name": "An attempt at harmonic phonons and their coupling to the electrons by linear response in PBEsol, with spin–orbit coupling, and then at the isotropic Eliashberg equations, with an assumed μ* of 0.13, the conventional value (arXiv:cond-mat/9604124), which we take at the phonons' root mean square energy", "program": "dft"}, "notes": ["The second relaxation has no spin–orbit coupling.", "It's in PBEsol since we don't run r²SCAN's linear response with spin–orbit coupling."], "caution": "Some of these results are doubtful; see the notes after them.", "structure": {"cell": {"a": 3.597, "b": 5.266, "c": 12.853}, "sites": [["Ti", "4i", 0, 0, 0.3823], ["As", "4g", 0, 0.2469, 0], ["Te", "4j", 0.5, 0, 0.2107]], "relaxed_in": "r²SCAN", "starting_structure": "a measured one from the Crystallography Open Database"}, "values": {"electron_phonon_coupling_lambda": null, "superconducting_temperature_K": null}, "ground_state": {"method": "r²SCAN", "program": "dft", "energy_above_hull_meV_per_atom": 14, "magnetic_order": "none"}, "notes_on_the_results": {"notes": ["No value is given. It is a semimetal or a poor metal, with a plasma energy of 1.1 eV in PBEsol, whose few carriers depend too much on the functional and the mesh.", "The run's numbers follow all the same. They may be far off.", "The DFT code relaxed the crystal again in PBEsol, where its volume is 3.7% smaller. Linear response gave its harmonic phonons and their coupling to the electrons, with spin–orbit coupling, on a mesh that stands for a supercell 13 Å wide. The electrons' smearing of 0.4 eV, with which the phonons were calculated, can hide a weak charge-density wave. For the sums over the Fermi surface, the phonons and their coupling were interpolated onto a much denser mesh.", "Coupling: λ = 0.07, with 0.10 states per eV per atom at PBEsol's Fermi level. The density of states is averaged over much less than 0.1 eV, and a mean over that range differs from it. The phonons that couple have a logarithmic mean of 19.2 meV and a root mean square of 24.5 meV, so λ⟨ω²⟩ = 45 meV². That product goes inversely as the mass of the atoms that move, so it weighs light atoms most, and compares the strength of scattering only between crystals of like masses. The highest phonon is 38.3 meV.", "Phonons under 20.6 meV give half of λ. By wavevector, the 11% of the zone that couples most strongly gives half. The three lowest of the 18 branches give 22%. By the atoms that move, Ti gives 0.03, As gives 0.02 and Te gives 0.02.", "Transition: the isotropic Eliashberg equations give none down to 0.1 K with an assumed repulsion of μ* = 0.13, or even 0.10.", "The coupling makes the electrons 1 + λ = 1.07 times as heavy, and with that their heat capacity over the temperature is γ = 0.72 mJ/(mol K²) per formula unit. The bands alone give a plasma energy of E = 1.1 eV and a Fermi speed of v = 0.31 × 10⁶ m/s, in the mean over directions. With no isotropic transition, no gap, penetration depth or coherence length is given.", "With an eighth of the points on the mesh for the Fermi surface, λ comes out within 1%. The density of states on the mesh for the Fermi surface is 4% below the converged one, so λ is probably about as much too low. The figure that is given for the states at the Fermi level is the converged one, and not the mesh's. The phonons' own mesh wasn't refined. The phonons were calculated directly at none of the wavevectors that would double the primitive cell, so an instability there could be missed."], "on_the_method": {"known_error": "In our tests on 11 heavy superconductors it gave 0.4 to 3.4 times the measured transition temperatures, and typically 0.8 times. Those runs had passed the checks that this one failed."}}, "run_times": {"this_property": ["PBEsol single point, 2 runs (6 atoms): 3 s (80 k-points) and 8 s (768 k-points) on 4 vCPUs (Intel Xeon 6975P-C).", "PBEsol relaxation (6 atoms, 432 k-points, 7 steps): 12 s on 4 vCPUs (AMD EPYC 9R45).", "PBEsol+SOC DFPT electron–phonon coupling with its ground state, Boltzmann resistivity and Eliashberg equations (6 atoms, 405 k-points, 15-point q-mesh, 7,680-point fine k- and q-mesh): 13 h on 60 vCPUs (Intel Xeon).", "Together these used 759 vCPU-hours."]}}